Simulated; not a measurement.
{"series": "Atoms on a site of W, beside Cl on a site of Se, in monolayer WSe₂", "what_changes": "what is put in", "about": "These values are gathered from the members' own records, and the series may have further members that aren't given here. A pair of members is compared in the methods that have both. The methods disagree on it if two put it in opposite orders, each by more than any stated margin, and it's otherwise too close to tell if one is within that margin. Signs are counted likewise. A percentage is null where the mean size is within the margin. Agreement between methods doesn't show that they're right.", "quantities": [{"quantity": "the neutral defect's formation energy, with every element from its own phase, in eV", "methods_and_checks": ["Plane-wave DFT, of single defects or pairs in free-standing monolayers, in cells of 72 to 252 sites at Γ, with no spin–orbit coupling. Each charge's lowest shape and spin was searched for, and charged cells are corrected to a lone defect. HSE06, r²SCAN+rVV10 and rev-vdW-DF2 are relaxed on their own lattices. The screened hybrid, whose exact exchange follows the sheet's screening, is a single point on HSE06's structure. X_Y is X on a site of Y, v a vacancy, ad an adatom and i an interstitial. The levels missed their lab check, by about 15% of the gap against 12 that were measured on substrates, and ordered those no better than chance. HSE06's type of doping was right in 24 of 26 cases. No formation energy was checked against a measurement."], "members": [{"member": "V_W–Cl_Se", "note": "Its reservoir is a metal that HSE06 suits poorly.", "HSE06": -0.62, "r²SCAN+rVV10": -1.04, "rev-vdW-DF2": -0.9}, {"member": "Re_W–Cl_Se", "note": "Its reservoir is a metal that HSE06 suits poorly.", "HSE06": 2.22, "r²SCAN+rVV10": 1.96, "rev-vdW-DF2": 1.9}], "agreement": {"margin": 0.1, "all methods": {"on_each_member's_sign": {"agree": 2, "disagree": 0}, "on_each_pair's_order": {"agree": 1, "disagree": 0}}, "r²SCAN+rVV10 against HSE06": {"on_each_member's_sign": {"agree": 2, "disagree": 0}, "on_each_pair's_order": {"agree": 1, "disagree": 0}, "mean_difference": -0.34, "mean_absolute_difference_as_percent_of_the_mean_size": 23.9, "mean_absolute_difference_in_changes_between_members_as_percent_of_their_mean_size": 5.6}, "rev-vdW-DF2 against HSE06": {"on_each_member's_sign": {"agree": 2, "disagree": 0}, "on_each_pair's_order": {"agree": 1, "disagree": 0}, "mean_difference": -0.3, "mean_absolute_difference_as_percent_of_the_mean_size": 21.1, "mean_absolute_difference_in_changes_between_members_as_percent_of_their_mean_size": 1.4}}}, {"quantity": "the (+1/0) level, in eV above the middle of each method's own gap", "methods_and_checks": ["Plane-wave DFT, of single defects or pairs in free-standing monolayers, in cells of 72 to 252 sites at Γ, with no spin–orbit coupling. Each charge's lowest shape and spin was searched for, and charged cells are corrected to a lone defect. HSE06, r²SCAN+rVV10 and rev-vdW-DF2 are relaxed on their own lattices. The screened hybrid, whose exact exchange follows the sheet's screening, is a single point on HSE06's structure. X_Y is X on a site of Y, v a vacancy, ad an adatom and i an interstitial. The levels missed their lab check, by about 15% of the gap against 12 that were measured on substrates, and ordered those no better than chance. HSE06's type of doping was right in 24 of 26 cases. No formation energy was checked against a measurement."], "members": [{"member": "V_W–Cl_Se", "note": "HSE06's gap is 2.08 eV.", "HSE06": -1.19, "screened hybrid": -1.21}, {"member": "Re_W–Cl_Se", "note": "HSE06's gap is 2.08 eV.", "HSE06": -0.24, "screened hybrid": -0.17, "r²SCAN+rVV10": -0.18, "rev-vdW-DF2": -0.31}], "agreement": {"margin": 0.1, "all methods": {"on_each_member's_sign": {"agree": 2, "disagree": 0}, "on_each_pair's_order": {"agree": 1, "disagree": 0}}, "screened hybrid against HSE06": {"on_each_member's_sign": {"agree": 2, "disagree": 0}, "on_each_pair's_order": {"agree": 1, "disagree": 0}, "mean_difference": 0.025, "mean_absolute_difference_as_percent_of_the_mean_size": 6.3, "mean_absolute_difference_in_changes_between_members_as_percent_of_their_mean_size": 9.5}}}, {"quantity": "the (0/-1) level, in eV above the middle of each method's own gap", "methods_and_checks": ["Plane-wave DFT, of single defects or pairs in free-standing monolayers, in cells of 72 to 252 sites at Γ, with no spin–orbit coupling. Each charge's lowest shape and spin was searched for, and charged cells are corrected to a lone defect. HSE06, r²SCAN+rVV10 and rev-vdW-DF2 are relaxed on their own lattices. The screened hybrid, whose exact exchange follows the sheet's screening, is a single point on HSE06's structure. X_Y is X on a site of Y, v a vacancy, ad an adatom and i an interstitial. The levels missed their lab check, by about 15% of the gap against 12 that were measured on substrates, and ordered those no better than chance. HSE06's type of doping was right in 24 of 26 cases. No formation energy was checked against a measurement."], "members": [{"member": "V_W–Cl_Se", "note": "HSE06's gap is 2.08 eV.", "HSE06": 0.53, "screened hybrid": 0.72, "r²SCAN+rVV10": 0.82, "rev-vdW-DF2": 0.99}, {"member": "Re_W–Cl_Se", "note": "HSE06's gap is 2.08 eV. At the charge -1, r²SCAN+rVV10 has another shape or spin than HSE06, and rev-vdW-DF2 starts from that.", "HSE06": 1.04, "screened hybrid": 1.03, "r²SCAN+rVV10": 0.97, "rev-vdW-DF2": 0.88}], "agreement": {"margin": 0.1, "all methods": {"on_each_member's_sign": {"agree": 2, "disagree": 0}, "on_each_pair's_order": {"agree": 0, "disagree": 1}}, "screened hybrid against HSE06": {"on_each_member's_sign": {"agree": 2, "disagree": 0}, "on_each_pair's_order": {"agree": 1, "disagree": 0}, "mean_difference": 0.09, "mean_absolute_difference_as_percent_of_the_mean_size": 12.7, "mean_absolute_difference_in_changes_between_members_as_percent_of_their_mean_size": 39.2}, "r²SCAN+rVV10 against HSE06": {"on_each_member's_sign": {"agree": 2, "disagree": 0}, "on_each_pair's_order": {"agree": 1, "disagree": 0}, "mean_difference": 0.11, "mean_absolute_difference_as_percent_of_the_mean_size": 22.9, "mean_absolute_difference_in_changes_between_members_as_percent_of_their_mean_size": 70.6}, "rev-vdW-DF2 against HSE06": {"on_each_member's_sign": {"agree": 2, "disagree": 0}, "on_each_pair's_order": {"agree": 0, "disagree": 1}, "mean_difference": 0.15, "mean_absolute_difference_as_percent_of_the_mean_size": 39.5, "mean_absolute_difference_in_changes_between_members_as_percent_of_their_mean_size": 121.6}}}]}